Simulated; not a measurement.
{"step": "Pt(CH2CHCH2)2* → Pt(CH2CHCH2)(CH2CHCH)* + H*", "face": "Pt(111)", "about": "Part of a network of reactions for the thermal atomic layer deposition of Pt on itself. The slab was cut from the crystal at rev-vdW-DF2's lattice (a = 3.954 Å), and is 6.8 Å thick, with its lowest 50% of atoms held. In rev-vdW-DF2's tests of this slab with Cl, CO and an adatom, a finer k-mesh than the energies' moved an energy of adsorption by up to 0.02 eV (1.5%), a wider cell (where the site was the same) by 0.03 eV (1.7%), and more held layers by 0.04 eV (2.7%), where the percentages are of those energies' mean size.", "method": "Plane-wave PAW DFT in our DFT code. rev-vdW-DF2 made the structures and vibrations, from starts that learned potentials proposed, and r²SCAN+rVV10, optB88-vdW and RPBE are single points on those structures. optB88-vdW is close kin to rev-vdW-DF2, so their agreement shows little, and RPBE has no dispersion, so it binds large fragments too weakly. A star marks what is adsorbed. Each fragment is alone in its cell on a clean face, where a film that grows is crowded and rough. Energies are electronic, with no zero-point energy unless they say so. The slab is Pt76, with its lowest 38 atoms held, in a cell of 1.29 nm² by 25 Å, with a dipole correction. Its k-mesh is 2×2 shifted for structures and 3×3 shifted for energies, which are extrapolated from a Gaussian smearing of 0.2 eV. Each energy had a search for lower electronic states. rev-vdW-DF2's also tested for a magnet, and the other methods have spin only where it found one. Wavenumbers are with the slab held still, so by the reduced mass the stretch of a bond to one of its atoms is too low, by up to about half where that atom is much the lighter. Reactants and products are each at their lowest found, and apart, from runs that aren't among those timed here. For a metal complex that any cycle doses, a whole silane, H2, O2, O3 and N2O, that is only among the forms in which it lands from the gas. Free molecules and solids were relaxed in rev-vdW-DF2 too, in cells and meshes of their own, and each method has one cutoff for them and the slab. Atoms count as bonded within 1.22 times the sum of their covalent radii plus 0.1 Å, and hollows of different stacking aren't told apart.", "search": "The learned potential PET-MAD began 18 scans and 40 guesses with the bonds half made, and refined the lowest, which it also tried at 24 other places. Another learned potential climbed from 32 copies of the lowest tops. DFT tried 3 of the lowest paths, and a lower one may exist. Moves between sites and conformers are taken to be faster than the step. One calculator jumped between all these structures, which is the likely cause of any warning on its trajectory's energy.", "known_errors": ["Against 15 barriers of small molecules on Ru, Rh, Ir and NiAl, derived from measurements (three are those of functionals that match molecular beams, one of them RPBE), the mean absolute error was 0.41 eV (46% of the mean size) in rev-vdW-DF2, 0.50 (55%) in r²SCAN+rVV10, 0.35 (39%) in optB88-vdW and 0.16 (18%) in RPBE. On average rev-vdW-DF2 put the 7 from the gas 0.56 eV (77%) too low, the 5 splittings on the surface 0.29 eV (31%) too low and the 3 recombinations 0.28 eV (22%) too high. In rev-vdW-DF2, 29 differences between them of over 0.2 eV (0.87 on average) were 58% off, and 86% had the right sign. So rev-vdW-DF2 missed our pass mark (0.2 eV and 25%, with differences under 50% off and 85% right in sign). RPBE met it. Trends between faces are barely tested. No measured case had a halogen, a precursor or a large ligand, or was on Mo or a silicide.", "In all 26 whole reactions that were checked against tabulated enthalpies (of metal halides, carbonyls and RuO₄), all four methods put the way from the gaseous precursor to the film too far uphill, by a mean 1.6 to 1.9 eV a molecule (47% to 57% of the mean size). Their spread doesn't show this error, and how it's shared among the steps is unknown.", "A random 162 steps were searched again on PET-MAD alone, about three times as hard and from another seed. In rev-vdW-DF2 its top was over 0.1 eV lower (about 14% of a typical barrier) in 24, and that much higher in 11. Only 10 of the lower ones were converged saddles that lead to the products, and those were at most 0.5 eV lower.", "As a test of the program alone, VASP made r²SCAN+rVV10 single points on the same structures for 1099 steps of smaller fragments without spin. Its barriers differed from our DFT code's by a mean 0.004 eV (0.6% of their mean size), and by at most 0.03."], "outcome": "The top is a saddle that was converged on DFT's forces, with a negative curvature along its mode. DFT relaxations from its two sides gave the structures before and after it. Those could stop at 0.05 eV/Å, so either may be a shelf and no true minimum.", "top_above_the_reactants_eV": {"rev-vdW-DF2": 0.87, "r²SCAN+rVV10": 0.79, "optB88-vdW": 1.03, "RPBE": 0.95, "range": "0.24 eV, 26% of their mean size (0.24 eV without RPBE)"}, "top_above_the_free_molecule_eV": {"rev-vdW-DF2": -2.4, "r²SCAN+rVV10": -3.05, "optB88-vdW": -2.27, "RPBE": -0.26, "range": "2.79 eV, 140% of their mean size (0.78 eV without RPBE)", "signs": "agree"}, "reaction_energy_eV": {"rev-vdW-DF2": -0.02, "r²SCAN+rVV10": -0.17, "optB88-vdW": 0.13, "RPBE": 0.11, "range": "0.30 eV, 279% of their mean size (0.30 eV without RPBE)", "signs": "differ"}, "rates": {"about": "By transition-state theory, at kT/h over the highest in free energy of the top and the two sides, with no tunnelling, diffusion or count of equivalent paths. Where two fragments meet, a constant is per site, and is to be multiplied by both coverages. The adsorbate's atoms vibrate harmonically on a rigid slab, with imaginary modes and those under 50 cm⁻¹ raised to that, which understates the entropy of what is loosely bound.", "°C": [200, 300, 400], "forward": {"rev-vdW-DF2_zero_point_change_to_the_top_eV": -0.14, "rev-vdW-DF2_prefactor_over_the_top_at_300_°C_per_s": "1.7e+13", "log10_rate_constant_per_s": {"rev-vdW-DF2": [5.4, 6.8, 7.8], "r²SCAN+rVV10": [6.2, 7.5, 8.4], "optB88-vdW": [3.7, 5.4, 6.6], "RPBE": [4.5, 6.1, 7.2], "range": [2.5, 2.1, 1.8], "range_without_RPBE": [2.5, 2.1, 1.8]}}, "backward": {"rev-vdW-DF2_zero_point_change_to_the_top_eV": 0.02, "rev-vdW-DF2_prefactor_over_the_top_at_300_°C_per_s": "8.3e+12", "log10_rate_constant_per_s": {"rev-vdW-DF2": [3.3, 5.0, 6.2], "r²SCAN+rVV10": [2.5, 4.3, 5.6], "optB88-vdW": [3.1, 4.9, 6.1], "RPBE": [3.7, 5.4, 6.5], "range": [1.2, 1.1, 0.9], "range_without_RPBE": [0.8, 0.7, 0.6]}}, "from_the_gas": {"about": "Of an ideal gas that is trapped at every collision, and then either leaves or takes this step, on 15 sites a nm².", "collisions_per_site_and_s_at_10_Pa": [4800.0, 4400.0, 4100.0], "log10_chance_per_collision": {"rev-vdW-DF2": [0.0, 0.0, 0.0], "r²SCAN+rVV10": [0.0, 0.0, 0.0], "optB88-vdW": [0.0, 0.0, 0.0], "RPBE": [-1.9, -2.5, -2.8], "range": [1.9, 2.5, 2.8], "range_without_RPBE": [0.0, 0.0, 0.0]}}}, "in_rev-vdW-DF2": {"apart": {"Pt(CH2CHCH2)2*": "Pt to 3 Pt; C to 1 Pt (×3)", "Pt(CH2CHCH2)(CH2CHCH)*": "Pt to 3 Pt; C to 1 Pt (×4)", "H*": "H to 3 Pt"}, "along_the_path": {"before": {"eV_against_the_top_on_the_structures_mesh": -0.65, "parting_C15–H17_Å": 1.1, "bonded": "Pt to 3 Pt; C to 1 Pt (×3)"}, "top": {"eV_against_the_top_on_the_structures_mesh": 0.0, "parting_C15–H17_Å": 1.5, "bonded": "Pt to 3 Pt; C to 1 Pt (×2); C to 2 Pt; H to 1 Pt"}, "after": {"eV_against_the_top_on_the_structures_mesh": -0.6, "parting_C15–H17_Å": 2.86, "bonded": "Pt to 3 Pt; C to 1 Pt (×2); C to 2 Pt; H to 2 Pt"}}, "at_the_top": {"bonds_to_the_slab_Å": {"Pt1–Pt(s)": [2.63, 2.64, 2.74], "C7–Pt(s)": [2.11], "C13–Pt(s)": [2.18], "C15–Pt(s)": [2.11, 2.15], "H17–Pt(s)": [1.63]}, "own_bonds_Å": {"Pt1–C2": 2.13, "Pt1–C5": 2.18, "C2–C5": 1.42, "C5–C7": 1.47, "Pt1–C10": 2.06, "C10–C13": 1.48, "C13–C15": 1.48}, "bader_charge_e": 0.25, "bader_charges_e": {"Pt1": 0.21, "C2": -0.08, "C5": -0.04, "C7": -0.05, "C10": -0.06, "C13": -0.04, "C15": -0.16}, "work_function_eV": {"clean": 5.95, "with_it": 4.59}, "d_band_centre_of_the_bonded_atoms_when_clean_eV": -2.18, "largest_move_of_a_slab_atom_Å": 0.23, "wavenumbers_cm-1": "752i 59 67 95 110 119 129 202 257 290 343 374 396 438 451 535 545 591 600 723 735 779 839 891 929 945 957 966 997 1040 1046 1080 1109 1142 1175 1197 1300 1356 1403 1408 1458 1961 2931 2938 2940 2973 3008 3014 3019 3032 3103", "structure_Å": "Pt1 0.00 0.00 2.07; C2 0.79 -0.71 3.92; H3 0.07 -0.63 4.73; H4 1.76 -0.23 4.10; C5 0.72 -1.82 3.04; H6 -0.14 -2.49 3.10; C7 1.89 -2.35 2.31; H8 2.01 -3.43 2.47; H9 2.82 -1.81 2.55; C10 -1.48 0.91 3.18; H11 -1.03 1.44 4.03; H12 -2.14 0.09 3.51; C13 -2.07 1.81 2.17; H14 -1.87 2.87 2.35; C15 -3.43 1.50 1.67; H16 -4.15 1.10 2.41; H17 -4.13 2.84 1.72; Pt(s) -1.00 -1.21 -0.05; Pt(s) -1.14 1.65 0.20; Pt(s) 1.46 0.61 -0.04; Pt(s) 1.65 -2.20 0.22; Pt(s) -3.52 0.06 0.14; Pt(s) -3.96 2.87 0.10"}}, "run_times": ["a search for a fragment's poses with the learned potential PET-MAD (93 atoms): 1,245 s on 16 vCPUs (AMD EPYC).", "a search for a step's saddles with the learned potential PET-MAD (93 atoms): 937 s on 16 vCPUs (Intel Xeon).", "rev-vdW-DF2 search for a saddle and its ends in our DFT code, with the learned potential PET-MAD choosing the steps, 2 runs (93 atoms): 1,126 to 1,133 s each on 16 vCPUs (AMD EPYC, Intel Xeon).", "rev-vdW-DF2 relaxation of a slab in our DFT code (76 atoms): 85 s on 16 vCPUs (Intel Xeon).", "rev-vdW-DF2 single point on a slab in our DFT code, with a search for lower electronic states, 3 runs (76 to 93 atoms): 26 to 1,938 s each on 16 vCPUs (AMD EPYC, Intel Xeon).", "r²SCAN+rVV10 single point on a slab in our DFT code, with a search for lower electronic states, 2 runs (76 to 93 atoms): 201 to 247 s each on 16 vCPUs (AMD EPYC).", "optB88-vdW single point on a slab in our DFT code, with a search for lower electronic states, 2 runs (76 to 93 atoms): 106 to 171 s each on 16 vCPUs (AMD EPYC, Intel Xeon).", "RPBE single point on a slab in our DFT code, with a search for lower electronic states, 2 runs (76 to 93 atoms): 88 to 146 s each on 16 vCPUs (Intel Xeon).", "searches for saddles and their ends with a learned potential, and not DFT (93 atoms): 12 s on one shared H100.", "rev-vdW-DF2 force constants of an adsorbate by finite differences in our DFT code, 3 runs (93 atoms): 968 to 2,347 s each on 16 vCPUs (AMD EPYC, Intel Xeon)."]}